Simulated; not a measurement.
{"fragment": "Cu", "formula": "Cu", "covered_by": "Al*, 23 in the cell, or 15.7 a nm²", "face": "θ-CuAl₂(001)", "about": "Part of a network of reactions for the thermal atomic layer deposition of CuAl2 on itself. The slab was cut from the crystal at rev-vdW-DF2's lattice (a = 6.044, c = 4.870 Å), and is 7.1 Å thick, with its lowest 55% of atoms held and Al outermost. In rev-vdW-DF2 it had the lowest surface energy of 29 endings of 9 low-index faces that aren't polar, each in its smallest cell, at chemical potentials midway between those of the film's equilibria with its two neighbouring solids. In rev-vdW-DF2's tests of this slab with Cl, CO and an adatom, a finer k-mesh than the energies' moved an energy of adsorption by up to 0.07 eV (5.8%), a wider cell (where the site was the same) by 0.02 eV (1.8%), and more held layers by 0.10 eV (8.0%), where the percentages are of those energies' mean size. The film is taken to be this form of the crystal, though it may grow in another, or be amorphous.", "method": "Plane-wave PAW DFT in our DFT code. rev-vdW-DF2 made the structures and vibrations, from starts that learned potentials proposed, and r²SCAN+rVV10, optB88-vdW and RPBE are single points on those structures. optB88-vdW is close kin to rev-vdW-DF2, so their agreement shows little. RPBE has no dispersion, so it binds large fragments too weakly, to the slab and to each other. A star marks what is adsorbed. Energies are electronic, with no zero-point energy unless they say so. PET-MAD ran with D3 dispersion. The slab is Al64Cu24, with its lowest 48 atoms held, in a cell of 1.46 nm² by 25 Å, with a dipole correction. Its k-mesh is 3×3 for structures and 3×3 for energies, which are extrapolated from a Gaussian smearing of 0.2 eV. Each energy had a search for lower electronic states. rev-vdW-DF2's also tested for a magnet, and the other methods have spin only where it found one. In a bond or a structure the slab's atoms are marked (s) and the layer's (l), and z is from the slab's highest atom under the layer alone. Atoms count as bonded within 1.22 times the sum of their covalent radii plus 0.1 Å, and hollows of different stacking aren't told apart. Wavenumbers are with the slab held still, so by the reduced mass the stretch of a bond to one of its atoms is too low, by up to about half where that atom is much the lighter. The layer is held still too, so the stretch of a heavy atom's bond to one of its light atoms can be several times too low. The layer serves as the surface. Its atoms stay near their places in the lowest arrangement found in which all touch the slab, and none of the slab's moves by over about 1.8 Å. Each energy is taken against that layer alone. Whatever the equation names is added to the whole layer. Whether such a layer would form, or last at a process's temperature, isn't tested here.", "the_layer_alone_in_rev-vdW-DF2": {"copies_by_their_bonds": {"Al to 4 Al and 1 Cu": 7, "Al to 1 Al": 6, "Al to 2 Al": 5, "Al to 3 Al": 3, "no bond to the slab": 2}, "contacts_of_bonding_length_between_copies": {"Al–Al": 59}}, "known_errors": ["Against 9 binding energies of H, O and small molecules on Ru, Rh and Ir, derived from measurements, the mean absolute error was 0.33 eV (29% of the mean size) in rev-vdW-DF2, 0.49 (43%) in r²SCAN+rVV10, 0.33 (29%) in optB88-vdW and 0.29 (25%) in RPBE. In rev-vdW-DF2, all of them were too strong. RPBE's error is mostly that of NH₃ and two alkanes, which it binds too weakly or not at all. In rev-vdW-DF2, 7 differences between them of over 0.2 eV (0.61 on average) were 25% off, and 100% had the right sign. So rev-vdW-DF2 missed our pass mark (0.2 eV and 25%, with differences under 50% off and 85% right in sign). Trends between faces are barely tested. No measured case had a halogen, a precursor or a large ligand, or was on Mo or a compound.", "That check is of clean faces. Among spectators only two values were checked, water's binding among O on Ru and CO's barrier to burning among O on Rh (with 0.44 of a layer, against the measured 0.5), and the mean absolute error was 0.18 eV (20% of the mean size) in rev-vdW-DF2, 0.33 (37%) in r²SCAN+rVV10, 0.18 (21%) in optB88-vdW and 0.27 (30%) in RPBE. These are too few for a pass.", "A lower arrangement may exist. A fragment that is no step's reactant has seldom had such a start.", "Of 161 random states and tops on covered faces, a search twice as long from another seed found one lower by over 0.1 eV for 29 (18%), by 1.12 eV at most, and only a higher one for 25. It found one for 1 of the 2 that had none.", "In 14 random cases with no spin in the narrower cells, VASP's r²SCAN+rVV10 gave the saddles' heights over their two ends within 0.008 eV of this program's on average (1.0% of their mean size), and 0.04 eV at worst."], "search": "The learned potential PET-MAD relaxed 32 starts. Another learned potential relaxed the lowest again, with more starts. DFT relaxed 4 of the proposed structures.", "reaction": "Cu(solid) → Cu*", "its_energy_eV": {"covered": {"rev-vdW-DF2": -0.26, "r²SCAN+rVV10": -0.29, "optB88-vdW": -0.23, "RPBE": -0.3, "range": "0.07 eV, 26% of their mean size (0.06 eV without RPBE)", "signs": "agree"}, "clean": {"rev-vdW-DF2": 0.4, "r²SCAN+rVV10": 0.4, "optB88-vdW": 0.36, "RPBE": 0.32}}, "rise_from_the_clean_face_eV": {"rev-vdW-DF2": -0.66, "r²SCAN+rVV10": -0.68, "optB88-vdW": -0.59, "RPBE": -0.63, "range": "0.09 eV, 14% of their mean size (0.09 eV without RPBE)", "signs": "agree"}, "in_rev-vdW-DF2": {"bonded": "Cu to 8 Al", "bonded_on_the_clean_face": "Cu to 4 Al and 2 Cu", "bonds_to_the_slab_Å": {"Cu1–Al(s)": [2.51, 2.51, 2.89], "Cu1–Al(l)": [2.55, 2.56, 2.57, 2.57, 2.63]}, "bader_charge_e": -1.47, "work_function_eV": {"the_layer_alone": 4.32, "with_it": 4.34}, "wavenumbers_cm-1": "114 127 162", "structure_Å": "Cu1 0.00 0.00 1.72; Al(s) -1.45 1.45 -0.31; Al(s) -0.35 -1.61 -0.17; Al(s) 1.61 0.35 -0.17; Al(l) -2.53 -0.34 1.46; Al(l) 2.19 0.92 2.67; Al(l) -0.92 -2.19 2.67; Al(l) 1.76 -1.76 2.57; Al(l) 0.35 2.53 1.46"}, "doubts": ["Some of these results are doubtful; see the notes after them."], "notes_on_the_results": {"doubts": ["Cu* moves distant atoms of the slab or the layer by up to 0.45 Å, so its energy may include a change of the face itself.", "In rev-vdW-DF2 2 of 4 starts of Cu* didn't stay as they were. The lowest of those moved an atom of the surface by 2.5 Å, 0.00 eV above the given state.", "Cu* on the clean face moves distant atoms of the slab by up to 0.63 Å, so its energy may include a change of the face itself."]}, "run_times": ["a search for a fragment's layers with the learned potential PET-MAD (116 atoms): 3,541 s on 16 vCPUs (AMD EPYC).", "anneals by molecular dynamics, and relaxations with a learned potential, and not DFT (111 atoms): 121 s on one shared H100.", "relaxations with a learned potential, and not DFT, 2 runs (111 to 112 atoms): 2 to 7 s each on one shared H100.", "rev-vdW-DF2 relaxation of a slab in our DFT code, 8 runs (111 atoms): 81 to 246 s each on 16 vCPUs (AMD EPYC).", "rev-vdW-DF2 single point on a slab in our DFT code, with a search for lower electronic states, 4 runs (111 to 112 atoms): 129 to 695 s each on 16 vCPUs (AMD EPYC, Intel Xeon).", "a search for a fragment's poses with the learned potential PET-MAD (112 atoms): 89 s on 16 vCPUs (AMD EPYC).", "rev-vdW-DF2 relaxation of a slab in our DFT code, 4 runs (112 atoms): 94 to 559 s each on 32 vCPUs (AMD EPYC).", "r²SCAN+rVV10 single point on a slab in our DFT code, with a search for lower electronic states, 2 runs (111 to 112 atoms): 142 to 148 s each on 16 vCPUs (AMD EPYC).", "optB88-vdW single point on a slab in our DFT code, with a search for lower electronic states, 2 runs (111 to 112 atoms): 49 to 70 s each on 16 vCPUs (AMD EPYC).", "RPBE single point on a slab in our DFT code, with a search for lower electronic states, 2 runs (111 to 112 atoms): 41 to 45 s each on 16 vCPUs (AMD EPYC).", "rev-vdW-DF2 force constants of an adsorbate by finite differences in our DFT code (112 atoms): 196 s on 16 vCPUs (AMD EPYC)."]}